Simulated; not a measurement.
{"formula": "Ca3Rh2H12", "space_group": "P-3m1", "property": "electric field gradients and quadrupole couplings", "method": {"name": "r²SCAN", "program": "dft", "known_error": "In our tests on 74 crystals, 83 quadrupole couplings of various elements lay typically 10% from the measured ones, and within 25% four times in five, though small ones can be far off."}, "notes": ["The gradients are for atoms at rest. Vzz is the tensor's principal value of largest size. A coupling is the size of eQVzz/h, for the isotope's tabulated quadrupole moment Q (Stone, IAEA, INDC(NDS)-0833, 2021). A site's number counts its element's sites in the structure's order.", "Our tests had no ²H.", "The remaining notes are on the crystal's structure and ground state.", "The gap in r²SCAN is typically 20 to 30% too narrow, by our tests."], "structure": {"cell": {"a": 4.905, "c": 8.162}, "sites": [["Ca", "1a", 0, 0, 0], ["Ca", "2d", "1/3", "2/3", 0.3625], ["Rh", "2d", "1/3", "2/3", 0.748], ["H", "6i", 0.1739, 0.8261, 0.632], ["H", "6i", 0.4887, 0.5113, 0.8681]], "relaxed_in": "r²SCAN", "starting_structure": "a guess, made by putting other elements into another crystal's structure, and relaxing or resizing it with learned potentials"}, "values": {"sites": {"Ca1": {"Vzz_1e21_V_per_m2": 0.78, "asymmetry": 0.01, "Vzz_axis": "along c", "isotope": "43Ca", "quadrupole_coupling_size_MHz": 0.773, "highest_NQR_line_MHz": 0.166}, "Ca2": {"Vzz_1e21_V_per_m2": 1.03, "asymmetry": 0.0, "Vzz_axis": "along c", "isotope": "43Ca", "quadrupole_coupling_size_MHz": 1.02, "highest_NQR_line_MHz": 0.218}, "Rh": {"Vzz_1e21_V_per_m2": 0.61, "asymmetry": 0.0}, "H1": {"Vzz_1e21_V_per_m2": 0.96, "asymmetry": 0.26, "isotope": "2H", "quadrupole_coupling_size_MHz": 0.067, "highest_NQR_line_MHz": 0.054}, "H2": {"Vzz_1e21_V_per_m2": 1.04, "asymmetry": 0.02, "isotope": "2H", "quadrupole_coupling_size_MHz": 0.072, "highest_NQR_line_MHz": 0.054}}}, "ground_state": {"method": "r²SCAN", "program": "dft", "energy_above_hull_meV_per_atom": 0, "magnetic_order": "none"}, "notes_on_the_results": {"notes": ["The remaining notes are on the crystal's structure and ground state.", "The crystal's relaxation began in space group C2 with 17 atoms in the primitive cell, and ended within 0.03 Å of the higher symmetry of space group P-3m1."]}, "run_times": {"this_property": ["r²SCAN single point with electric field gradients (17 atoms, 256 k-points): 6 s on 16 vCPUs (Intel Xeon)."]}}